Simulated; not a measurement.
{"formula": "Sr5Ti2N6", "space_group": "C2/c", "property": "relaxed structure and formation energy", "method": {"name": "r²SCAN", "program": "dft", "known_error": "On compounds other than oxides and halides in our tests, it missed measured formation enthalpies by 0.06 eV per atom and volumes by 1.6% on average. Its competing phases and elements may have used any of our builds. Put on one zero, their energies agreed within 0.13 meV per atom in nine of ten, but about one magnetic run in fifty ended in another state."}, "notes": ["A learned potential took the relaxation's first steps, and DFT finished it. No distortion of lower symmetry was looked for, except any that an order of spins or orbitals brings, so the crystal may be unstable against one.", "The hull is built from a list of measured and predicted phases of these elements, in the same method. Most of those were relaxed by a learned potential and then loosely by DFT, which in a few left the potential's cell as it was.", "In our tests the cohesive energies of 22 transition metals missed by 0.4 eV per atom on average, and a compound carries its elements' errors in proportion.", "A label such as Sr1 counts that element's sites, in the structure's order.", "The formation energy is relative to fcc Sr (ferromagnetic in r²SCAN, unlike the real metal; the moments lower that metal by about 8 meV per Sr atom), ω-Ti (lower in r²SCAN than its usual form) and N₂ molecules.", "The relaxed crystal is itself among the listed phases, one from the Materials Project.", "The gap in r²SCAN is typically 20 to 30% too narrow, by our tests."], "values": {"formation_energy_eV_per_atom": -1.268, "energy_above_hull_meV_per_atom": 35, "cohesive_energy_eV_per_atom": 4.89, "band_gap_eV": 2.04, "gap_is_direct": true, "least_direct_gap_eV": 2.04, "density_g_per_cm3": 4.27, "volume_Å3_per_atom": 18.48, "magnetic_order": "none", "dimensions_of_bonding": 3, "is_polar": false, "nearest_neighbours_Å": {"Ti–N": 1.89, "Sr–N": 2.53}, "neighbours": {"Sr1": "6 N (2 at 2.60, 2 at 2.88 and 2 at 2.94 Å)", "Sr2": "6 N at 2.58 to 3.24 Å [2 more N at 3.58 to 3.61 Å]", "Sr3": "5 N at 2.53 to 2.70 Å", "Ti": "4 N at 1.89 to 1.96 Å and 1 Ti at 2.71 Å [TiN₄, with angles of 92 to 119°]", "N1 and N2": "1 Ti at 1.89 to 1.92 Å and 5 Sr at 2.53 to 2.89 Å", "N3": "2 Ti at 1.95 and 1.96 Å (88° apart) and 4 Sr at 2.67 to 3.24 Å"}, "shortest_distances_of_other_pairs_Å": {"Sr–Ti": 3.17, "Sr–Sr": 3.35}, "lowest_mixture_of_other_formulas": [{"formula": "Sr4TiN4", "space_group": "P-1", "share_of_atoms": 0.692, "formation_energy_eV_per_atom": -1.145, "structure_is_from": "the Materials Project"}, {"formula": "SrTiN2", "space_group": "P4/nmm", "share_of_atoms": 0.308, "formation_energy_eV_per_atom": -1.609, "structure_is_from": "the Materials Project"}], "energy_above_that_mixture_meV_per_atom": 20}, "structure": {"cell": {"a": 10.581, "b": 6.826, "c": 13.593, "beta": 101.83}, "sites": [["Sr", "4e", 0, 0.1426, 0.25], ["Sr", "8f", 0.0402, 0.2371, 0.0012], ["Sr", "8f", 0.1559, 0.3812, 0.7213], ["Ti", "8f", 0.224, 0.3905, 0.4285], ["N", "8f", 0.0555, 0.4847, 0.3761], ["N", "8f", 0.1479, 0.0261, 0.6444], ["N", "8f", 0.2121, 0.1044, 0.4266]], "relaxed_in": "r²SCAN", "before_relaxation": {"source": "a calculated one from the Materials Project", "space_group": "C2/c", "cell": {"a": 10.605, "b": 6.853, "c": 13.596, "beta": 102.01}, "sites": [["Sr", "4e", 0, 0.1441, 0.25], ["Sr", "8f", 0.0391, 0.2375, 0.0016], ["Sr", "8f", 0.156, 0.3787, 0.7219], ["Ti", "8f", 0.2241, 0.3915, 0.4288], ["N", "8f", 0.0555, 0.4863, 0.3762], ["N", "8f", 0.1476, 0.0247, 0.6439], ["N", "8f", 0.2115, 0.106, 0.4256]]}}, "notes_on_the_results": {"notes": ["Through its 6 N, Sr1 shares faces with 2 Sr, edges with 6 Sr and 2 Ti, and corners with 4 Sr (Sr–N–Sr 99 to 163°) and 4 Ti. Through its 6 N, Sr2 shares faces with 2 Sr, edges with 3 Sr and 3 Ti, and corners with 9 Sr (Sr–N–Sr 98 to 171°) and 2 Ti. Through its 5 N, Sr3 shares edges with 4 Sr and 2 Ti, and corners with 11 Sr (Sr–N–Sr 96 to 171°) and 2 Ti. Through its 4 N, Ti shares edges with 6 Sr and 1 Ti, and corners with 6 Sr.", "The crystal lies 35 meV per atom above another structure of this formula, one built by analogy with a form of Ba₅Ti₂N₆, in space group P-1. That structure has a formation energy of −1.303 eV per atom and 17.5 Å³ per atom, and is listed with 26 atoms in its primitive cell. On its own mesh of k-points, that structure's gap is 1.9 eV in r²SCAN.", "No moments survive from a start with parallel spins.", "The band gap is direct, at Γ. The valence bands are as high at the zone-boundary point k = (1, 0, 0), to within 0.01 eV. Here k is in the reciprocal axes of the conventional cell."]}, "run_times": {"relaxation_and_ground_state": ["The learned potential PET-MAD, first guess at the structure, which DFT may not use (26 atoms): 17 s on 4 vCPUs (Intel Xeon).", "r²SCAN single point, 2 runs (26 atoms): 10 s (24 k-points, spin-polarised) and 11 s (96 k-points) on 16 vCPUs (AMD EPYC).", "r²SCAN relaxation (26 atoms, 24 k-points, 6 steps): 31 s on 4 vCPUs (Intel Xeon Platinum 8488C).", "r²SCAN single point with band energies, 2 runs (26 atoms, 24 k-points): 13 s (bands at 10 k-points) and 39 s (bands at 49 k-points) on 4 vCPUs (Intel Xeon).", "Together these used 12 vCPU-minutes."]}}